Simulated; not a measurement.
{"formula": "C20H16", "space_group": "P-1", "property": "orbital make-up of the electronic states", "method": {"name": "r²SCAN+rVV10, with Löwdin's projections of the states", "program": "our DFT code", "known_error": "In our tests on 61 crystals, our DFT code and VASP agreed within 0.05 eV on a centre and 1 point on a share nine times in ten, but another choice of orbitals often changes a share by 10 to 60% of itself, and typically moves a centre by 0.1 eV, or by 0.3 for an early metal's d and 0.7 for a metal's p."}, "notes": ["Our DFT code projects the states on free atoms' orbitals, made orthogonal by Löwdin's method, and our own script averages over energy, so counts and shares are approximate.", "A shell's centre is the mean energy of the middle 80% of its filled states, over all its element's atoms, and its marks are the means around their 10% and 90% points. Its count includes its share of the bonds, so a formally empty shell has one too.", "Energies are from the valence-band top, and states are counted down to −12 eV, or −17 for C 2p. A shell may have gaps between its marks, so its centre is a mean and needn't be a level. Weight in a distant band can pull a mark far out, and the centre too.", "The shares of the highest filled and the lowest empty state are means over any states that are degenerate with them. Those within 0.3 eV can differ, since a flatter band nearby can outweigh that state.", "The rest of the states lies in shells that aren't named, such as most elements' outer s, or in no orbital, as between the atoms.", "The remaining notes are on the crystal's structure and ground state.", "In a crystal of molecules, the gap in r²SCAN+rVV10 was typically 35 to 45% narrower than by G₀W₀ in our tests."], "values": {"filled_shells": {"C 2p": {"electrons_per_atom": 3.1, "centre_eV": -4.97, "lower_mark_eV": -11.3, "upper_mark_eV": -1.0}, "H 1s": {"electrons_per_atom": 0.7, "centre_eV": -5.68, "lower_mark_eV": -9.8, "upper_mark_eV": -2.8}}, "shares_within_0.3_eV_of_the_valence_band_top_percent": {"C 2p": 98, "H 1s": 1, "the rest": 1}, "shares_within_0.3_eV_of_the_conduction_band_bottom_percent": {"C 2p": 92, "H 1s": 2, "the rest": 6}, "shares_of_the_highest_filled_state_percent": {"C 2p": 99, "the rest": 1}, "shares_of_the_lowest_empty_state_percent": {"C 2p": 92, "H 1s": 3, "the rest": 6}}, "structure": {"cell": {"a": 7.495, "b": 7.689, "c": 12.196, "alpha": 78.5, "beta": 72.27, "gamma": 74.22}, "sites": [["C", "2i", 0.0144, 0.1269, 0.1478], ["C", "2i", 0.0164, 0.7496, 0.5816], ["C", "2i", 0.0463, 0.2556, 0.5138], ["C", "2i", 0.0556, 0.124, 0.2366], ["C", "2i", 0.1008, 0.1242, 0.3413], ["C", "2i", 0.1905, 0.1172, 0.5467], ["C", "2i", 0.2018, 0.6272, 0.2014], ["C", "2i", 0.217, 0.654, 0.5878], ["C", "2i", 0.2148, 0.5156, 0.0192], ["C", "2i", 0.2469, 0.9855, 0.375], ["C", "2i", 0.2467, 0.6454, 0.0714], ["C", "2i", 0.2772, 0.9685, 0.4841], ["C", "2i", 0.2808, 0.2006, 0.831], ["C", "2i", 0.3004, 0.3311, 0.8635], ["C", "2i", 0.3192, 0.4826, 0.9058], ["C", "2i", 0.3528, 0.769, 0.9998], ["C", "2i", 0.3633, 0.7863, 0.5416], ["C", "2i", 0.3727, 0.4949, 0.2515], ["C", "2i", 0.4572, 0.7369, 0.8872], ["C", "2i", 0.4588, 0.5828, 0.8427], ["H", "2i", 0.0336, 0.641, 0.4295], ["H", "2i", 0.0202, 0.8636, 0.9321], ["H", "2i", 0.0734, 0.5719, 0.2402], ["H", "2i", 0.1238, 0.4244, 0.0705], ["H", "2i", 0.1709, 0.7609, 0.2295], ["H", "2i", 0.2218, 0.5955, 0.6765], ["H", "2i", 0.2208, 0.1151, 0.6284], ["H", "2i", 0.2678, 0.5424, 0.5347], ["H", "2i", 0.2611, 0.083, 0.8065], ["H", "2i", 0.3233, 0.8799, 0.3193], ["H", "2i", 0.3157, 0.385, 0.3115], ["H", "2i", 0.3705, 0.8796, 0.0358], ["H", "2i", 0.4073, 0.8057, 0.615], ["H", "2i", 0.4167, 0.5717, 0.3012], ["H", "2i", 0.443, 0.1784, 0.162], ["H", "2i", 0.4915, 0.7169, 0.4815]], "relaxed_in": "r²SCAN+rVV10", "starting_structure": "a measured one from the Crystallography Open Database"}, "ground_state": {"method": "r²SCAN+rVV10", "program": "our DFT code", "energy_above_hull_meV_per_atom": 277, "magnetic_order": "none"}, "notes_on_the_results": {"notes": ["The remaining notes are on the crystal's structure and ground state.", "Its volume ends 5% smaller than in the measured structure from which it began. The calculation leaves out thermal and zero-point expansion."]}, "run_times": {"this_property": ["Our DFT code, r²SCAN+rVV10 single point with density of states (72 atoms, 48 k-points, 320-point k-mesh for the density of states): 7.5 min on 16 vCPUs (Intel Xeon)."]}}